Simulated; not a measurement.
{"formula": "Sc6CBi2", "space_group": "Fm-3m", "property": "magnetic moments under pressure", "method": {"name": "r²SCAN, from cells of slightly less and more volume with the shape and atoms relaxed, at 0 K", "program": "dft", "known_error": "In our tests of r²SCAN on three strongly magnetic metals, the net moment's fall with pressure was within 12% of the measured one in two of them, but three times too small in YFe₂, and in 29 crystals whose d ln m/d ln V was 1 or more, another meta-GGA found no magnetic order in half, and typically differed by a factor of two in the rest."}, "notes": ["The values leave out spin–orbit coupling.", "The remaining notes are on the crystal's structure and ground state.", "r²SCAN can give a metal moments that are too large, or that the real one lacks, and can choose the wrong order."], "values": {"log_moment_slope_with_log_volume": 1.03, "hydrostatic_bulk_modulus_GPa": 74.0}, "structure": {"cell": {"a": 9.143}, "sites": [["Sc", "24e", 0.2488, 0, 0], ["C", "4a", 0, 0, 0], ["Bi", "8c", 0.25, 0.25, 0.25]], "relaxed_in": "r²SCAN", "starting_structure": "a calculated one from the Alexandria database"}, "ground_state": {"method": "r²SCAN", "program": "dft", "energy_above_hull_meV_per_atom": 68, "magnetic_order": "ferromagnetic"}, "notes_on_the_results": {"notes": ["With 2% less and more volume (steps of 0.02 in ln V), and the shape and atoms relaxed, in the same magnetic order, the pressure changes by +1.55 and −1.41 GPa, which is a bulk modulus of 74.0 GPa.", "The integral of the spin density's size, which is 0.54 μB per atom, changes by −1.85% when squeezed and by +2.28% when stretched, so d ln m/d ln V is 1.03. The net moment changes by −0.080 and +0.101 μB per formula unit."]}, "run_times": {"this_property": ["r²SCAN relaxation in a fixed cell, 3 runs (9 atoms, 8×8×8 k-mesh, spin-polarised): from 9 s (1 step) to 25 s (3 steps) on 16 vCPUs, summing to 44 s."]}}